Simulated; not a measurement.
{"formula": "MoCr8", "space_group": "I4/mmm", "property": "magnetic moments under pressure", "method": {"name": "r²SCAN, from cells of slightly less and more volume with the shape and atoms relaxed, at 0 K", "program": "dft", "known_error": "In our tests of r²SCAN on three strongly magnetic metals, the net moment's fall with pressure was within 12% of the measured one in two of them, but three times too small in YFe₂, and in 29 crystals whose d ln m/d ln V was 1 or more, another meta-GGA found no magnetic order in half, and typically differed by a factor of two in the rest."}, "notes": ["r²SCAN can give V, Cr or Mn moments that are too large, or that the real metal lacks, and may then make it far too soft. In one test, on ten metals in which a third or more of the atoms were of those elements and had at least 1 μB, three bulk moduli were 24 to 43% below the measured ones, and the rest within 18%.", "The remaining notes are on the crystal's structure and ground state.", "r²SCAN puts the magnetic metals Cr, Fe and Co too low in energy beside many of their compounds, so one that has been made can seem unstable, most of all where that element is among its competing phases.", "r²SCAN can give a metal moments that are too large, or that the real one lacks, and can choose the wrong order.", "r²SCAN's large moments on Cr made several metals' volumes over 5% too large in our tests."], "structure": {"cell": {"a": 8.939, "c": 2.983}, "sites": [["Mo", "2a", 0, 0, 0], ["Cr", "8h", 0.3325, 0.3325, 0], ["Cr", "8i", 0.3354, 0, 0]], "relaxed_in": "r²SCAN", "starting_structure": "a calculated one from the Alexandria database"}, "values": {"log_moment_slope_with_log_volume": 1.94, "hydrostatic_bulk_modulus_GPa": 113}, "ground_state": {"method": "r²SCAN", "program": "dft", "energy_above_hull_meV_per_atom": 59, "magnetic_order": "antiferromagnetic"}, "notes_on_the_results": {"notes": ["With 2% less and more volume (steps of 0.02 in ln V), and the shape and atoms relaxed, in the same magnetic order, the pressure changes by +2.40 and −2.14 GPa, which is a bulk modulus of 113 GPa. Each 1% of volume changes a by 0.32% and c by 0.36%.", "The integral of the spin density's size, which is 2.44 μB per atom, changes by −3.92% when squeezed and by +3.82% when stretched, so d ln m/d ln V is 1.94."]}, "run_times": {"this_property": ["r²SCAN relaxation in a fixed cell, 5 runs (18 atoms, 352 k-points, spin-polarised): from 15 s (1 step) to 43 s (3 steps) on 16 vCPUs, summing to 2.4 min."]}}